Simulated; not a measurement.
{"formula": "Cu2SO4", "space_group": "Fddd", "property": "infrared spectrum", "method": {"name": "r²SCAN+rVV10, from the harmonic vibrations at Γ and the Born charges, with the response to a field in r²SCAN", "program": "dft", "known_error": "In our tests of r²SCAN on 200 measured infrared and Raman lines of 41 crystals, half of the frequencies were within 1.6% and nine in ten within 7%, soft ones worst, but no intensity was compared with a measurement."}, "notes": ["By symmetry, the optical modes are 4Ag + 5B1g + 6B2g + 6B3g, seen in Raman spectra alone; 4B1u + 5B2u + 5B3u, seen in infrared spectra alone; and 4Au, seen in neither.", "Only a few kinds of bond are examined in naming a mode's motion, so it may also stretch others.", "The lines are at their harmonic, transverse frequencies. Stability away from Γ wasn't calculated. Intensities are areas, averaged over directions and for a mole of the formula as it's written. A relative one has the largest as 100, and is null where symmetry forbids the line. Brackets give the direction of the field that is absorbed. Only the main shares of the kinetic energy are given.", "The remaining notes are on the crystal's structure and ground state.", "r²SCAN binds monovalent Cu in oxides too weakly against divalent Cu and the metal, by about 0.1 eV for each Cu atom in our test against measurement. So it makes Cu₂O unstable against CuO and Cu, though the real one is stable.", "r²SCAN+rVV10 puts Cu's and Ag's filled d levels too high, so such a compound's gap is typically 0.8 to 1.5 eV too narrow, and can close."], "structure": {"origin_choice": 2, "cell": {"a": 4.298, "b": 10.918, "c": 14.479}, "sites": [["Cu", "16g", 0.125, 0.125, 0.4303], ["S", "8a", 0.125, 0.125, 0.125], ["O", "32h", 0.0709, 0.2971, 0.4355]], "relaxed_in": "r²SCAN+rVV10", "starting_structure": "a calculated one from the Materials Project"}, "values": {"infrared_active_lines": 14, "strongest_line_cm-1": 1084, "its_intensity_km_per_mol": 1345, "total_intensity_km_per_mol": 3628, "highest_polar_longitudinal_frequency_cm-1": 1184, "lines": [{"frequency_cm-1": 59, "symmetry": "B3g", "relative_intensity": null, "raman_active": true, "kinetic_energy": "Cu 92%"}, {"frequency_cm-1": 70, "symmetry": "B1g", "relative_intensity": null, "raman_active": true, "kinetic_energy": "Cu 95%"}, {"frequency_cm-1": 73, "symmetry": "B2g", "relative_intensity": null, "raman_active": true, "kinetic_energy": "Cu 58%, O 28%"}, {"frequency_cm-1": 87, "symmetry": "B3u (∥ a)", "relative_intensity": 2, "raman_active": false, "kinetic_energy": "Cu 55%, O 38%"}, {"frequency_cm-1": 96, "symmetry": "B3g", "relative_intensity": null, "raman_active": true, "kinetic_energy": "O 53%, Cu 35%"}, {"frequency_cm-1": 98, "symmetry": "B2u (∥ b)", "relative_intensity": 0, "raman_active": false, "kinetic_energy": "Cu 72%, O 28%"}, {"frequency_cm-1": 103, "symmetry": "B2g", "relative_intensity": null, "raman_active": true, "kinetic_energy": "Cu 76%, O 24%"}, {"frequency_cm-1": 113, "symmetry": "B1u (∥ c)", "relative_intensity": 8, "raman_active": false, "kinetic_energy": "O 44%, Cu 42%"}, {"frequency_cm-1": 118, "symmetry": "Ag", "relative_intensity": null, "raman_active": true, "kinetic_energy": "Cu 100%"}, {"frequency_cm-1": 120, "symmetry": "B2u (∥ b)", "relative_intensity": 0, "raman_active": false, "kinetic_energy": "O 72%, Cu 27%", "motion": "turns SO₄ groups"}, {"frequency_cm-1": 122, "symmetry": "B2g", "relative_intensity": null, "raman_active": true, "kinetic_energy": "O 76%, Cu 24%", "motion": "turns SO₄ groups"}, {"frequency_cm-1": 131, "symmetry": "Au", "relative_intensity": null, "raman_active": false, "kinetic_energy": "Cu 100%"}, {"frequency_cm-1": 134, "symmetry": "B3u (∥ a)", "relative_intensity": 6, "raman_active": false, "kinetic_energy": "O 51%, Cu 40%"}, {"frequency_cm-1": 161, "symmetry": "B1g", "relative_intensity": null, "raman_active": true, "kinetic_energy": "O 78%, S 21%", "motion": "shifts SO₄ groups"}, {"frequency_cm-1": 184, "symmetry": "B3g", "relative_intensity": null, "raman_active": true, "kinetic_energy": "O 58%, Cu 25%, S 17%", "motion": "shifts SO₄ groups"}, {"frequency_cm-1": 227, "symmetry": "B1u (∥ c)", "relative_intensity": 1, "raman_active": false, "kinetic_energy": "O 95%", "motion": "turns SO₄ groups"}, {"frequency_cm-1": 229, "symmetry": "B1g", "relative_intensity": null, "raman_active": true, "kinetic_energy": "O 83%", "motion": "turns SO₄ groups"}, {"frequency_cm-1": 341, "symmetry": "B3u (∥ a)", "relative_intensity": 0, "raman_active": false, "kinetic_energy": "O 57%, Cu 41%"}, {"frequency_cm-1": 347, "symmetry": "B3g", "relative_intensity": null, "raman_active": true, "kinetic_energy": "O 57%, Cu 40%"}, {"frequency_cm-1": 384, "symmetry": "Au", "relative_intensity": null, "raman_active": false, "kinetic_energy": "O 100%", "motion": "bends SO₄ groups"}, {"frequency_cm-1": 385, "symmetry": "Ag", "relative_intensity": null, "raman_active": true, "kinetic_energy": "O 100%", "motion": "bends SO₄ groups"}, {"frequency_cm-1": 433, "symmetry": "B2u (∥ b)", "relative_intensity": 6, "raman_active": false, "kinetic_energy": "Cu 42%, O 31%, S 26%", "motion": "stretches Cu–O"}, {"frequency_cm-1": 442, "symmetry": "B2g", "relative_intensity": null, "raman_active": true, "kinetic_energy": "Cu 42%, O 33%, S 25%", "motion": "shifts SO₄ groups"}, {"frequency_cm-1": 533, "symmetry": "Ag", "relative_intensity": null, "raman_active": true, "kinetic_energy": "O 100%", "motion": "bends SO₄ groups"}, {"frequency_cm-1": 551, "symmetry": "Au", "relative_intensity": null, "raman_active": false, "kinetic_energy": "O 100%", "motion": "bends SO₄ groups"}, {"frequency_cm-1": 600, "symmetry": "B2u (∥ b)", "relative_intensity": 10, "raman_active": false, "kinetic_energy": "O 85%", "motion": "bends SO₄ groups"}, {"frequency_cm-1": 601, "symmetry": "B3u (∥ a)", "relative_intensity": 8, "raman_active": false, "kinetic_energy": "O 66%, S 27%", "motion": "bends SO₄ groups"}, {"frequency_cm-1": 604, "symmetry": "B3g", "relative_intensity": null, "raman_active": true, "kinetic_energy": "O 63%, S 29%", "motion": "bends SO₄ groups"}, {"frequency_cm-1": 612, "symmetry": "B2g", "relative_intensity": null, "raman_active": true, "kinetic_energy": "O 84%, S 16%", "motion": "bends SO₄ groups"}, {"frequency_cm-1": 634, "symmetry": "B1u (∥ c)", "relative_intensity": 11, "raman_active": false, "kinetic_energy": "O 74%, S 26%", "motion": "bends SO₄ groups"}, {"frequency_cm-1": 644, "symmetry": "B1g", "relative_intensity": null, "raman_active": true, "kinetic_energy": "O 75%, S 25%", "motion": "bends SO₄ groups"}, {"frequency_cm-1": 977, "symmetry": "Au", "relative_intensity": null, "raman_active": false, "kinetic_energy": "O 100%", "motion": "stretches S–O symmetrically"}, {"frequency_cm-1": 996, "symmetry": "Ag", "relative_intensity": null, "raman_active": true, "kinetic_energy": "O 100%", "motion": "stretches S–O symmetrically"}, {"frequency_cm-1": 1048, "symmetry": "B3u (∥ a)", "relative_intensity": 67, "raman_active": false, "kinetic_energy": "O 59%, S 41%", "motion": "stretches S–O antisymmetrically"}, {"frequency_cm-1": 1054, "symmetry": "B1u (∥ c)", "relative_intensity": 51, "raman_active": false, "kinetic_energy": "O 59%, S 41%", "motion": "stretches S–O antisymmetrically"}, {"frequency_cm-1": 1068, "symmetry": "B3g", "relative_intensity": null, "raman_active": true, "kinetic_energy": "O 63%, S 37%", "motion": "stretches S–O antisymmetrically"}, {"frequency_cm-1": 1084, "symmetry": "B2u (∥ b)", "relative_intensity": 100, "raman_active": false, "kinetic_energy": "O 55%, S 45%", "motion": "stretches S–O antisymmetrically"}, {"frequency_cm-1": 1108, "symmetry": "B1g", "relative_intensity": null, "raman_active": true, "kinetic_energy": "O 60%, S 40%", "motion": "stretches S–O antisymmetrically"}, {"frequency_cm-1": 1121, "symmetry": "B2g", "relative_intensity": null, "raman_active": true, "kinetic_energy": "O 56%, S 44%", "motion": "stretches S–O antisymmetrically"}]}, "ground_state": {"method": "r²SCAN+rVV10", "program": "dft", "energy_above_hull_meV_per_atom": 86, "magnetic_order": "none"}, "notes_on_the_results": {"notes": ["The Born charges, as means over directions and each element's atoms, are 1.20 for Cu, 3.82 for S and −1.55 for O. A line's dipole needn't follow from the mean Born charges, since their principal values run from −2.49 to −0.80 for O."]}, "run_times": {"this_property": ["r²SCAN+rVV10 finite-difference Γ-point phonons with their ground state (14 atoms, 160 k-points): 73 s on 16 vCPUs (AMD EPYC).", "r²SCAN DFPT permittivity and Born charges with their ground state (14 atoms, 160 k-points, further k-points of its own for the field's response): 26 s on 16 vCPUs (AMD EPYC).", "Together these used 26 vCPU-minutes."]}}